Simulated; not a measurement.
{"formula": "La2ZrSe5", "space_group": "Pnma", "property": "band gap under pressure", "method": {"name": "r²SCAN+rVV10, from cells of slightly less and more volume with the shape and atoms relaxed, at 0 K", "program": "dft", "known_error": "In our tests of r²SCAN on nine mostly stiff crystals without moments, the gap's dE/d ln V was on average 1.0 eV from the measured one and its dE/dP 7 meV per GPa, though a soft crystal's error per GPa can be many times that."}, "caution": "Some of these results are doubtful; see the notes after them.", "structure": {"cell": {"a": 11.999, "b": 8.558, "c": 7.734}, "sites": [["La", "8d", 0.1724, 0.0001, 0.0568], ["Zr", "4c", 0.0099, 0.25, 0.5756], ["Se", "4c", 0.0048, 0.25, 0.9445], ["Se", "4c", 0.1913, 0.25, 0.3572], ["Se", "4c", 0.2908, 0.25, 0.8388], ["Se", "8d", 0.0747, 0.5366, 0.6771]], "relaxed_in": "r²SCAN+rVV10", "starting_structure": "a calculated one from the Materials Project"}, "values": {"gap_slope_with_pressure_meV_per_GPa": -8.0, "gap_slope_with_log_volume_eV": 0.55, "least_direct_gap_slope_with_log_volume_eV": 0.55, "hydrostatic_bulk_modulus_GPa": 68.2}, "ground_state": {"method": "r²SCAN+rVV10", "program": "dft", "energy_above_hull_meV_per_atom": 0, "band_gap_eV": 1.07, "magnetic_order": "none"}, "notes_on_the_results": {"notes": ["With 2% less and more volume (steps of 0.02 in ln V), and the shape and atoms relaxed, the pressure changes by +1.45 and −1.28 GPa, which is a bulk modulus of 68.2 GPa. Each 1% of volume changes a by 0.55%, b by 0.06% and c by 0.39%.", "The r²SCAN+rVV10 gap changes by −8 meV when squeezed and by +13 meV when stretched, so dE/d ln V is 0.55 eV and dE/dP is −8.0 meV per GPa. The two sides differ, so that slope is rough.", "The gap stays direct, so the least direct gap has nearly the same slope.", "A slope of under 1 eV in the volume is within the method's error, so even its sign is unsure.", "The remaining notes are on the crystal's structure and ground state.", "At its size, the gap in r²SCAN+rVV10 is typically 20 to 40% too narrow, by our tests, and can be under half the real one."]}, "run_times": {"this_property": ["r²SCAN+rVV10 relaxation in a fixed cell, 8 runs (32 atoms, 72 k-points): from 47 s (3 steps) to 73 s (5 steps) on 16 vCPUs (AMD EPYC), summing to 8.2 min.", "r²SCAN+rVV10 single point with band energies, 3 runs (32 atoms, 18 k-points, bands at 19 k-points): 20 to 24 s each on 16 vCPUs (AMD EPYC), summing to 66 s.", "Together these used 2.5 vCPU-hours."]}}